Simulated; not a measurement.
{"formula": "BaSr2SnSe4", "space_group": "Imma", "property": "spin–orbit splittings at the band edges", "method": {"name": "r²SCAN with spin–orbit coupling", "program": "dft", "known_error": "In our tests on 11 semiconductors with no atom heavier than tellurium, r²SCAN's split-off energies were typically 5% under the measured ones (in Carrier and Wei, arXiv:cond-mat/0403409), while its gaps are usually too narrow, and its spin splittings have had only one test against measurement (Sakano et al., arXiv:1205.3005)."}, "notes": ["The bands, and so the gap, were made self-consistent with spin–orbit coupling, with no atom moved.", "The crystal has an inversion, which with time reversal keeps every level twofold, so no band's spins are split.", "Coordinates of k are in the reciprocal axes of the conventional cell.", "The remaining notes are on the crystal's structure and ground state.", "The gap in r²SCAN+rVV10 is typically 20 to 30% too narrow, by our tests."], "values": {"r²SCAN_gap_without_the_coupling_eV": 2.17, "r²SCAN_gap_with_the_coupling_eV": 2.12, "valence_top_at": "zone-boundary point k = (0, 0.5, 0.5)", "conduction_bottom_at": "zone-boundary point k = (0, 0.5, 0.5)", "valence_spin_splitting_meV": 0, "valence_spin_splitting_coefficient_α_eV_Å": 0, "conduction_spin_splitting_meV": 0, "conduction_spin_splitting_coefficient_α_eV_Å": 0}, "structure": {"cell": {"a": 8.906, "b": 8.899, "c": 12.582}, "sites": [["Ba", "4a", 0, 0, 0], ["Sr", "4b", 0, 0, 0.5], ["Sr", "4c", 0.25, 0.25, 0.25], ["Sn", "4d", 0.25, 0.25, 0.75], ["Se", "8h", 0, 0.0034, 0.7452], ["Se", "8i", 0.2402, 0.25, 0.5017]], "relaxed_in": "r²SCAN+rVV10", "starting_structure": "a calculated one from the Alexandria database"}, "ground_state": {"method": "r²SCAN+rVV10", "program": "dft", "energy_above_hull_meV_per_atom": 69, "magnetic_order": "none"}, "notes_on_the_results": {"notes": ["Without the coupling, neither edge is a threefold level that lies clear of the other bands, so no split-off energy is given."]}, "run_times": {"this_property": ["r²SCAN single point, 2 runs (16 atoms): 19 s (3×3×3 k-mesh) and 22 s (72 k-points) on 4 vCPUs (AMD EPYC).", "r²SCAN single point with band energies, 2 runs (16 atoms, 3×3×3 k-mesh): 12 s (bands at 34 k-points) and 17 s (bands at 56 k-points) on 16 vCPUs (AMD EPYC).", "r²SCAN+SOC single point with band energies (16 atoms, 3×3×3 k-mesh, with a search for the band edges over many further k-points): 20 s on 16 vCPUs (AMD EPYC).", "Together these used 16 vCPU-minutes."]}}